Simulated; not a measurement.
{"formula": "Mg2SnSiP4", "space_group": "I-4", "property": "elastic stiffness", "method": {"name": "r²SCAN, from the stresses under strains of about 1% with the atoms relaxed, at 0 K", "program": "dft", "known_error": "In our tests of r²SCAN on semiconductors and insulators without moments, the bulk modulus was typically 6% from the measured one (167 crystals), and the shear modulus 4%, mostly too high (57)."}, "notes": ["The constants are the independent ones, in Voigt's notation, with x along a and y in the plane of a and b.", "The first three moduli are a polycrystal's, as Hill's means of Reuss's and Voigt's bounds, and they give the sound speeds and the Debye temperature. The hydrostatic bulk modulus is a single crystal's, in the limit of zero pressure. The minimum conductivity is Cahill's estimate of what vibrations alone would carry in the same solid fully disordered, at high temperature, and isn't the crystal's.", "An elastically stable crystal can still have unstable vibrations.", "The values leave out spin–orbit coupling.", "The remaining notes are on the crystal's structure and ground state.", "The gap in r²SCAN is typically 20 to 30% too narrow, by our tests."], "values": {"bulk_modulus_GPa": 70.2, "shear_modulus_GPa": 33.4, "young_modulus_GPa": 86.6, "poisson_ratio": 0.29, "elastically_stable": true, "elastic_constants_GPa": {"C11": 106, "C12": 51.1, "C13": 57.7, "C33": 88.0, "C44": 47.6, "C66": 40.6, "C16": -1.0}, "density_g_per_cm3": 2.9, "hydrostatic_bulk_modulus_GPa": 70.1, "bulk_modulus_bounds_GPa": [70.1, 70.3], "shear_modulus_bounds_GPa": [30.8, 36.0], "universal_anisotropy_index": 0.85, "bulk_over_shear_modulus": 2.1, "young_moduli_along_x_y_z_GPa": [65.4, 65.4, 45.6], "linear_compressibilities_along_x_y_z_per_TPa": [4.23, 4.23, 5.81], "longitudinal_sound_speed_km_per_s": 6.3, "transverse_sound_speed_km_per_s": 3.4, "mean_sound_speed_km_per_s": 3.79, "debye_temperature_K": 398, "minimum_lattice_thermal_conductivity_W_per_m_K": 0.9}, "structure": {"cell": {"a": 5.801, "c": 10.884}, "sites": [["Mg", "2a", 0, 0, 0], ["Mg", "2c", 0, 0.5, 0.25], ["Sn", "2b", 0, 0, 0.5], ["Si", "2d", 0, 0.5, 0.75], ["P", "8g", 0.2286, 0.2731, 0.866]], "relaxed_in": "r²SCAN", "starting_structure": "a calculated one from the Open Quantum Materials Database"}, "ground_state": {"method": "r²SCAN", "program": "dft", "energy_above_hull_meV_per_atom": 4, "magnetic_order": "none"}, "run_times": {"this_property": ["r²SCAN relaxation in a fixed cell for the elastic constants, 4 runs (8 atoms, 5×5×5 k-mesh): from 17 s to 38 s (both of those: 5 steps) on 16 vCPUs (AMD EPYC), summing to 99 s.", "r²SCAN relaxation in a fixed cell for the elastic constants (8 atoms, 5×5×5 k-mesh, 2 steps): 9 s on 4 vCPUs (AMD EPYC).", "Together these used 27 vCPU-minutes."]}}